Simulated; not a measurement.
{"formula": "AuIrF6", "space_group": "P-1", "property": "infrared spectrum", "method": {"name": "r²SCAN, from the harmonic vibrations at Γ and the Born charges, with those charges from Berry phases, and with the electronic permittivity in HSE06", "program": "dft", "known_error": "In our tests of r²SCAN on 200 measured infrared and Raman lines of 41 crystals, half of the frequencies were within 1.6% and nine in ten within 7%, soft ones worst, but no intensity was compared with a measurement; none of those tests was on a magnet."}, "notes": ["In our tests HSE06's electronic permittivity was 5% below the measured one in MnO, and 7 to 25% below PBEsol+U's in four oxides.", "By symmetry, the optical modes are 9Ag, seen in Raman spectra alone; and 12Au, seen in infrared spectra alone.", "Only a few kinds of bond are examined in naming a mode's motion, so it may also stretch others.", "The lines are at their harmonic, transverse frequencies. Stability away from Γ wasn't calculated. Intensities are areas, averaged over directions and for a mole of the formula as it's written. A relative one has the largest as 100, and is null where symmetry forbids the line. Only the main shares of the kinetic energy are given.", "The values leave out spin–orbit coupling.", "The remaining notes are on the crystal's structure and ground state.", "The magnetic orders were compared without spin–orbit coupling, which is strong on Ir, and can change which is lowest.", "r²SCAN can choose the wrong magnetic order, or give one to a crystal that really has none."], "caution": "The crystal's structure or ground state is in some doubt; see the notes after the results.", "values": {"infrared_active_lines": 12, "strongest_line_cm-1": 554, "its_intensity_km_per_mol": 625, "total_intensity_km_per_mol": 1637, "highest_polar_longitudinal_frequency_cm-1": 654, "lines": [{"frequency_cm-1": 75, "symmetry": "Au", "relative_intensity": 2, "raman_active": false, "kinetic_energy": "Au 60%, Ir 28%"}, {"frequency_cm-1": 95, "symmetry": "Ag", "relative_intensity": null, "raman_active": true, "kinetic_energy": "F 100%", "motion": "turns IrF₆ groups"}, {"frequency_cm-1": 105, "symmetry": "Ag", "relative_intensity": null, "raman_active": true, "kinetic_energy": "F 100%", "motion": "turns IrF₆ groups"}, {"frequency_cm-1": 126, "symmetry": "Au", "relative_intensity": 17, "raman_active": false, "kinetic_energy": "Au 54%, Ir 26%, F 19%"}, {"frequency_cm-1": 139, "symmetry": "Au", "relative_intensity": 11, "raman_active": false, "kinetic_energy": "Au 53%, F 26%, Ir 22%"}, {"frequency_cm-1": 154, "symmetry": "Ag", "relative_intensity": null, "raman_active": true, "kinetic_energy": "F 100%", "motion": "turns IrF₆ groups"}, {"frequency_cm-1": 203, "symmetry": "Au", "relative_intensity": 2, "raman_active": false, "kinetic_energy": "F 96%", "motion": "bends IrF₆ groups"}, {"frequency_cm-1": 222, "symmetry": "Au", "relative_intensity": 4, "raman_active": false, "kinetic_energy": "F 90%", "motion": "bends IrF₆ groups"}, {"frequency_cm-1": 225, "symmetry": "Ag", "relative_intensity": null, "raman_active": true, "kinetic_energy": "F 100%", "motion": "bends IrF₆ groups"}, {"frequency_cm-1": 238, "symmetry": "Ag", "relative_intensity": null, "raman_active": true, "kinetic_energy": "F 100%", "motion": "bends IrF₆ groups"}, {"frequency_cm-1": 239, "symmetry": "Au", "relative_intensity": 5, "raman_active": false, "kinetic_energy": "F 77%, Ir 23%", "motion": "bends IrF₆ groups"}, {"frequency_cm-1": 266, "symmetry": "Au", "relative_intensity": 3, "raman_active": false, "kinetic_energy": "F 82%, Ir 15%", "motion": "bends IrF₆ groups"}, {"frequency_cm-1": 269, "symmetry": "Ag", "relative_intensity": null, "raman_active": true, "kinetic_energy": "F 100%", "motion": "bends IrF₆ groups"}, {"frequency_cm-1": 349, "symmetry": "Au", "relative_intensity": 2, "raman_active": false, "kinetic_energy": "F 88%", "motion": "bends IrF₆ groups"}, {"frequency_cm-1": 387, "symmetry": "Au", "relative_intensity": 7, "raman_active": false, "kinetic_energy": "F 91%", "motion": "bends IrF₆ groups"}, {"frequency_cm-1": 506, "symmetry": "Ag", "relative_intensity": null, "raman_active": true, "kinetic_energy": "F 100%", "motion": "stretches Ir–F"}, {"frequency_cm-1": 528, "symmetry": "Au", "relative_intensity": 36, "raman_active": false, "kinetic_energy": "F 84%, Ir 16%", "motion": "stretches Ir–F antisymmetrically"}, {"frequency_cm-1": 528, "symmetry": "Ag", "relative_intensity": null, "raman_active": true, "kinetic_energy": "F 100%", "motion": "stretches Ir–F antisymmetrically"}, {"frequency_cm-1": 554, "symmetry": "Au", "relative_intensity": 100, "raman_active": false, "kinetic_energy": "F 86%", "motion": "stretches Ir–F antisymmetrically"}, {"frequency_cm-1": 598, "symmetry": "Au", "relative_intensity": 71, "raman_active": false, "kinetic_energy": "F 82%, Ir 18%", "motion": "stretches Ir–F antisymmetrically"}, {"frequency_cm-1": 607, "symmetry": "Ag", "relative_intensity": null, "raman_active": true, "kinetic_energy": "F 100%", "motion": "stretches Ir–F"}]}, "structure": {"cell": {"a": 5.052, "b": 4.972, "c": 5.492, "alpha": 106.83, "beta": 93.1, "gamma": 117.76}, "sites": [["Au", "1a", 0, 0, 0], ["Ir", "1f", 0.5, 0, 0.5], ["F", "2i", 0.14, 0.6125, 0.2839], ["F", "2i", 0.256, 0.1356, 0.7032], ["F", "2i", 0.4382, 0.1946, 0.2529]], "relaxed_in": "r²SCAN", "starting_structure": "a calculated one from the Alexandria database"}, "ground_state": {"method": "r²SCAN", "program": "dft", "energy_above_hull_meV_per_atom": 31, "magnetic_order": "ferromagnetic"}, "notes_on_the_results": {"notes": ["The Born charges, as means over directions and each element's atoms, are 2.88 for Au, 2.27 for Ir and −0.86 for F. A line's dipole needn't follow from the mean Born charges, since their principal values run from 1.41 to 3.97 for Au, from 0.01 to 4.10 for Ir and from −2.34 to −0.02 for F.", "The remaining notes are on the crystal's structure and ground state.", "Without a U, the gap in r²SCAN of a compound with moments on an open d shell can be several times too narrow."]}, "run_times": {"this_property": ["r²SCAN finite-difference Γ-point phonons with their ground state (8 atoms, 336 k-points, spin-polarised): 4.5 min on 16 vCPUs (AMD EPYC).", "r²SCAN single point with Berry-phase polarisation, 25 runs (8 atoms, 448 k-points, spin-polarised): 13 to 26 s each on 16 vCPUs (AMD EPYC), summing to 8.4 min.", "HSE06 single point (8 atoms, 80 k-points, spin-polarised): 40 s on 16 vCPUs (AMD EPYC).", "HSE06 DFPT permittivity and Born charges with their ground state (8 atoms, 80 k-points, further k-points of its own for the field's response, spin-polarised): 8.1 min on 32 vCPUs (AMD EPYC).", "Together these used 7.9 vCPU-hours."]}}